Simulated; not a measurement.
{"formula": "ZnAlAsSe", "space_group": "R3m", "property": "lattice thermal conductivity", "of": {"temperature_K": 600}, "method": {"name": "the phonons' Boltzmann equation with three-phonon, four-phonon and isotope scattering, and wave-like tunnelling between branches, on forces from r²SCAN", "program": "The DFT code, phono3py 4.13 and FourPhonon 1.3, with our own scripts for the force constants", "known_error": "In our test of r²SCAN near 300 K on 44 crystals that are bonded in three dimensions, it lay typically 13% above single crystals' measured values and 50% above polycrystals', and one in ten was off by a factor of 2."}, "notes": ["The crystal is taken as perfectly ordered, and any mixing of its elements on one kind of site, as in a solid solution, would usually lower the conductivity, and greatly if their masses differ widely.", "The conductivity is a mean over directions, for the perfect lattice as it is at 0 K, whether or not that survives to this temperature.", "The force constants were fitted to the forces in 150 randomly displaced supercells, with Born charges found by perturbation theory with r²SCAN.", "The strongest bonds set the cubic forces' share, which says little of a loosely held atom.", "The carriers' medians are weighted by the heat that each mode carries, and that of the free path needn't be the product of the other two. These medians follow whichever modes still carry the heat, so more scattering can raise them.", "Branches are counted from the lowest at each wavevector.", "The phonons' mesh has 3,249 wavevectors, and a listed mode's share of the heat is that of all its equivalent wavevectors together. The modes nearest Γ also stand for the longer waves that the mesh misses, so their shares, and those of the lowest frequencies, depend on the mesh. The four-phonon rates are sampled at random, so the lifetime and share of a mode that is scattered mostly that way can be far off.", "Tunnelling between branches is in the conductivity, and is left out of the shares of the heat and of the medians.", "The grains' walls are taken to scatter every phonon. The values by axis within one grain have the bulk crystal's tunnelling.", "Wavevectors q are in the reciprocal axes of the conventional cell.", "The remaining notes are on the crystal's structure and ground state.", "The gap in r²SCAN is typically 20 to 30% too narrow, by our tests."], "values": {"conductivity_W_per_m_K": 8.1, "conductivity_by_axis_W_per_m_K": {"a": 8.6, "b": 8.6, "c": 7.1}, "isotopically_pure_conductivity_W_per_m_K": 8.2, "conductivity_in_100_nm_grains_W_per_m_K": 4.9, "conductivity_by_axis_within_one_100_nm_grain_W_per_m_K": {"a": 5.6, "b": 5.6, "c": 3.7}, "frequency_below_which_heat_is_carried_in_100_nm_grains_cm-1": {"50%": 71, "90%": 145}, "percent_of_heat_by_the_lowest_three_branches_in_100_nm_grains": 64, "lattice_thermal_diffusivity_mm2_per_s": 4.6, "isochoric_heat_capacity_MJ_per_m3_K": 1.78, "heat_carriers": {"median_free_path_nm": 42, "median_speed_km_per_s": 2.5, "median_lifetime_ps": 17, "percent_of_heat_capacity_that_carries_half_the_heat": 1.7}, "frequency_below_which_heat_is_carried_cm-1": {"50%": 56, "90%": 123}, "percent_of_heat_by_frequency_cm-1": {"0 to 20": 9, "20 to 40": 27, "40 to 60": 17, "60 to 80": 19, "80 to 100": 10, "100 to 120": 7, "120 to 140": 4, "140 to 160": 2, "over 160": 5}, "percent_of_heat_by_branch": {"1": 27, "2": 27, "3": 22, "4": 10, "5": 10, "6": 2, "7 to 12": 3}, "modes_that_carry_the_most_heat": [{"branch": 2, "at": "q = (1/19, 0, 0)", "equivalent_wavevectors": 6, "frequency_cm-1": 15, "speed_km_per_s": 3.0, "lifetime_ps": 230, "percent_of_heat": 3.5}, {"branch": 3, "at": "q = (1/19, 0, 0)", "equivalent_wavevectors": 6, "frequency_cm-1": 27, "speed_km_per_s": 5.2, "lifetime_ps": 63, "percent_of_heat": 3.0}, {"branch": 1, "at": "q = (1/19, 0, 1/3)", "equivalent_wavevectors": 6, "frequency_cm-1": 23, "speed_km_per_s": 3.0, "lifetime_ps": 190, "percent_of_heat": 2.9}, {"branch": 1, "at": "q = (0, 1/19, 1/3)", "equivalent_wavevectors": 6, "frequency_cm-1": 18, "speed_km_per_s": 2.3, "lifetime_ps": 250, "percent_of_heat": 2.2}, {"branch": 3, "at": "q = (1/19, 0, 1/3)", "equivalent_wavevectors": 6, "frequency_cm-1": 37, "speed_km_per_s": 4.8, "lifetime_ps": 55, "percent_of_heat": 2.2}, {"branch": 2, "at": "q = (1/19, 1/19, 1/3)", "equivalent_wavevectors": 12, "frequency_cm-1": 30, "speed_km_per_s": 2.8, "lifetime_ps": 80, "percent_of_heat": 1.8}, {"branch": 3, "at": "q = (0, 0, 1/3)", "equivalent_wavevectors": 2, "frequency_cm-1": 31, "speed_km_per_s": 5.5, "lifetime_ps": 69, "percent_of_heat": 1.6}, {"branch": 1, "at": "q = (1/19, 0, 0)", "equivalent_wavevectors": 6, "frequency_cm-1": 14, "speed_km_per_s": 2.8, "lifetime_ps": 110, "percent_of_heat": 1.5}], "heat_capacity_weighted_anharmonic_linewidth_percent_of_frequency": 1.8, "cubic_forces_at_classical_thermal_displacements_percent_of_harmonic": 25, "four_phonon_percent_of_heat_carrying_phonons_scattering": 20, "tunnelling_percent_of_conductivity": 1}, "structure": {"cell": {"a": 4.011, "c": 19.629}, "sites": [["Zn", "3a", 0, 0, 0], ["Al", "3a", 0, 0, 0.496], ["As", "3a", 0, 0, 0.1234], ["Se", "3a", 0, 0, 0.6205]], "relaxed_in": "r²SCAN", "starting_structure": "a calculated one, made by putting other elements into a structure from the Materials Project or the Crystallography Open Database and relaxing it with the learned potential PET-OMat"}, "ground_state": {"method": "r²SCAN", "program": "dft", "energy_above_hull_meV_per_atom": 1, "magnetic_order": "none"}, "notes_on_the_results": {"notes": ["The conductivity would be 30% higher without four-phonon scattering, and 2% lower in the relaxation-time approximation.", "Our own correction for the longest sound waves, which phono3py's mesh samples poorly, gives 9% of the conductivity.", "By the fitted force constants, the lowest optical mode at Γ is 67 cm⁻¹, moving the atoms mostly perpendicular to c, with 43% of its kinetic energy on As, 24% on Zn, 18% on Se and 15% on Al; and the lowest mode of the waves that double the cell, at q = (0, 0, 3/2), is 49 cm⁻¹, moving the atoms mostly perpendicular to c, with 50% of its kinetic energy on Zn and 49% on Se.", "A separate calculation of its harmonic spectrum, by frozen waves, found no imaginary mode at its own wavevectors."]}, "run_times": {"this_property": ["Drawing of randomly displaced supercells: 2 s on 4 vCPUs (AMD EPYC).", "r²SCAN single point, 20 runs: from 9 s (32 atoms, 12 k-points) to 20 s (32 atoms, 24 k-points) on 16 vCPUs (AMD EPYC), summing to 4.5 min.", "r²SCAN single point, 134 runs: from 9 s (16 atoms, 2×2×2 k-mesh) to 32 s (28 atoms, 12 k-points) on 4 vCPUs (AMD EPYC), summing to 45 min.", "r²SCAN DFPT permittivity and Born charges with their ground state (4 atoms, 196 k-points, further k-points of its own for the field's response): 26 s on 4 vCPUs (Intel Xeon 6975P-C).", "phono3py and FourPhonon, phonon Boltzmann transport with three-phonon scattering and randomly sampled four-phonon processes, after a fit of force constants to given forces (4 atoms, 3,249 three-phonon q-points): 1.9 min on 16 vCPUs (AMD EPYC).", "Together these used 4.7 vCPU-hours."]}}